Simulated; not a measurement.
{"property": "hyperfine couplings of a paramagnetic defect, as ESR and ENDOR would see them", "host": "3C-SiC", "formula": "SiC", "defect": "a vacancy of C", "symbol": "v_C", "charge": 1, "spin_S": "1/2", "method": "Every coupling is calculated by DFT, and not measured, in the plane-wave PAW program VASP 6.6.1 (a patched build), with the tensors as in Szász, Hornos, Marsman and Gali (Phys. Rev. B 88, 075202). Each is under its method's name: the screened hybrid HSE06; DD-PBE0, an unscreened hybrid with a share of 1/ε∞ = 0.153 of exact exchange (with ε∞ from r²SCAN in our DFT code); the meta-GGA r²SCAN; or the GGA PBEsol. With less exact exchange a trapped carrier tends to spread further. The cell has 216 sites, on r²SCAN's lattice from our DFT code, with the Γ point alone, a cutoff of 400 eV and the PAW files C and Si_GW. The starting structure and the spin came from an earlier search over sites, shapes and spins, in r²SCAN and HSE06 in our DFT code. That state was first relaxed more tightly in HSE06 in that program. HSE06 relaxed it at that spin, aiming at forces under 0.05 eV/Å. Each method was then made self-consistent at that one structure and spin, from HSE06's orbitals. The contact term includes VASP's perturbative term for the core's polarisation at C, which VASP finds with a GGA's potential in every method. It leaves out the frozen core's polarisation at Si. The calculation is scalar-relativistic, with no spin–orbit coupling, and so has no g shift and no orbital term. It has no vibrations either. Nuclear spins, moments and abundances are from EasySpin's table, after Stone (IAEA INDC(NDS)-0658 and 0650).", "lab_check": "For nuclei other than transition-metal guests' own, the method passed its check against 73 measured couplings of 45 centres: HSE06's median error in a coupling's size was 7%, with 65 within 30%. DD-PBE0's was 7%, r²SCAN's 10% and PBEsol's 19%. HSE06's median error in 16 measured quadrupole couplings' sizes was 8%, and 58 of 71 centres had the point group of their source's model. Signs weren't checked, and many of the measured values were read from abstracts or from others' tables. Another 8 measured centres have no finished calculation.", "known_error": "In tests in HSE06 on a few centres, the largest coupling of the atom with the most spin changed by up to 7% in a cell twice as large (5 centres, in SiC, AlN, Si₃N₄ and HfO₂), by up to 3% with a higher cutoff and finer grids (9 centres), and by under 1% when relaxed further (10). In the first two of those tests, weaker couplings changed by up to 11% and 6%. All of those were at the Γ point. For five more centres in smaller cells of InGaZnO₄, In₂O₃ and ZnO, three of them at a mean-value point, the higher cutoff and finer grids changed none by over 4%. In narrower gaps the spin reaches further, and the errors are larger: for Se⁺ in Si, in PBEsol, 512 sites on a mesh changed the nearest Si's coupling by about 20%, and a weaker one by over a factor of two. Each PAW file was tested on a few small radicals or free ions, against all-electron X2C in PySCF in the same functional, with the coupling's operator by our own code. Each isotope below has VASP's error in a for the worst test with s-like spin, and for the worst with pure p or d spin, whose a comes from polarisation alone, where there was such a test. Those errors are percentages of the all-electron HSE06 value, and a positive one lies on the side away from zero. With p or d spin, much of r²SCAN's and PBEsol's difference from HSE06 in a is this error in the core's treatment, so b and the atoms' spins compare the functionals more fairly. The field gradients weren't tested in that way. Quadrupole couplings of B, Zn, Ga, Ge and In may be somewhat off. Searching 61 defects again, with three times the random moves, found a lower state at 7 of their 183 stable charges (4%).", "definitions": "Couplings are for H = S·A·I, with the state's whole spin S, and include the sign of the isotope's magnetic moment. The isotropic part a is the contact term. The axial part b is half of the dipolar principal value of largest size, so an axial tensor has a + 2b along its axis and a − b across it. At g = 2, 28.0 MHz splits a line by 1 mT. Vzz is the electric field gradient's principal value of largest size, and η is |Vxx − Vyy|/|Vzz|. In the methods other than HSE06, b and Vzz are from the principal values whose axes lie nearest to HSE06's. An atom's spin is the net spin, in electrons, of all the space that is nearer to it than to any other atom, so a vacancy's is shared among its neighbours. The parts by angular momentum are those within its PAW sphere, which misses much of a diffuse orbital and can take in some of a neighbour's. Places are in Å from the defect's middle. They and the axes are in the Cartesian frame of the primitive cell below. A small v is a vacancy.", "notes": ["In PBEsol a level is partly filled, or a filled one lies above an empty one, so there the state isn't a gapped ground state at this spin.", "No mesh was run in this host to show the one k-point's error. In most centres in 4H-SiC a mesh moves some shell's coupling by over a tenth in PBEsol, so some here are probably as rough."], "structure_in_HSE06": {"in_words": "A 4-fold site of C is empty.", "atoms_as_element_x_y_z_spin": ["Si -1.08 1.08 1.19 0.15", "Si -1.08 -1.08 -1.19 0.15", "Si 1.08 1.08 -1.19 0.15", "Si 1.08 -1.08 1.19 0.15"]}, "spin_on_all_atoms_by_element": {"HSE06": {"C": 0.29, "Si": 0.71}, "DD-PBE0": {"C": 0.3, "Si": 0.7}, "r²SCAN": {"C": 0.29, "Si": 0.71}, "PBEsol": {"C": 0.28, "Si": 0.72}}, "isotopes": {"²⁹Si": {"I": "1/2", "γ/2π_MHz/T": -8.465, "natural_abundance_percent": 4.6832, "tests_on_radicals": {"with s-like spin": {"all_electron_a_in_HSE06_MHz": -416, "VASP's_error_percent": {"HSE06": 1, "r²SCAN": -5, "PBEsol": 2}}, "with pure p spin": {"all_electron_a_in_HSE06_MHz": -145, "VASP's_error_percent": {"HSE06": 3, "r²SCAN": -15, "PBEsol": 8}}, "VASP's_error_in_b_in_HSE06_percent": -1}}, "¹³C": {"I": "1/2", "γ/2π_MHz/T": 10.708, "natural_abundance_percent": 1.07, "tests_on_radicals": {"with s-like spin": {"all_electron_a_in_HSE06_MHz": 288, "VASP's_error_percent": {"HSE06": 1, "r²SCAN": 9, "PBEsol": 5}}, "with pure p spin": {"all_electron_a_in_HSE06_MHz": 83.2, "VASP's_error_percent": {"HSE06": 5, "r²SCAN": 40, "PBEsol": 19}}, "VASP's_error_in_b_in_HSE06_percent": 3}}}, "about_the_shells": "No symmetry was imposed on the runs. The approximate point group has those of the crystal's operations that keep the nearby atoms within 0.07 Å (0.2 Å in a flexible network, if its bonds match), and the main spins and their couplings within 15%, in HSE06 or on a mesh if one was run. Spins and tensors are averaged over it, since the supercell and its k-point often have less symmetry than the defect. Where they split like nuclei by more than that, the group found is too low. A shell is the nuclei of one element that lie about as far from the defect's middle and whose principal values match within about 5% of the largest, by symmetry or by chance. Its values are their mean, and its place, neighbours and axis are those of one of them. Only the defect's own atoms, those with the most spin and the most strongly coupled are given, and none that lies nearly as close to the defect's image in the next cell. The values are for one frozen structure, whose spin can be gathered on fewer atoms than ESR finds. A real centre that hops or tunnels between like distortions shows their average, and one on another of the host's sites may differ.", "approximate_point_group": "D2d", "shells": [{"nucleus": "²⁹Si", "count": 4, "role": "the one with the most spin in HSE06", "place_Å": "-1.08 1.08 1.19", "neighbours": "3 C at 1.86 to 1.90 Å", "spin_on_each_atom": {"HSE06": 0.154, "DD-PBE0": 0.151, "r²SCAN": 0.155, "PBEsol": 0.069}, "spin_in_its_sphere_in_HSE06": {"s": 0.013, "p": 0.047, "d": 0.007}, "isotropic_a_MHz": {"DD-PBE0": -115, "r²SCAN": -137}, "axial_b_MHz": {"HSE06": -16.9, "DD-PBE0": -16.6, "r²SCAN": -17.3}, "principal_values_in_HSE06_MHz": [-149, -100, -97.7], "axis_of_b_in_HSE06": "0.64 -0.64 -0.43"}, {"nucleus": "¹³C", "count": 8, "place_Å": "0.02 2.18 2.20", "from_the_nearest_atom_with_the_most_spin_Å": 1.86, "neighbours": "4 Si at 1.86 to 1.89 Å", "spin_on_each_atom": {"HSE06": 0.03, "DD-PBE0": 0.03, "r²SCAN": 0.03, "PBEsol": 0.015}, "spin_in_its_sphere_in_HSE06": {"s": 0.003, "p": 0.014}, "isotropic_a_MHz": {"DD-PBE0": 15.7, "r²SCAN": 19.3}, "core's_part_of_a_in_HSE06_MHz": -2.67, "axial_b_MHz": {"HSE06": 3.01, "DD-PBE0": 3.0, "r²SCAN": 3.04, "PBEsol": 1.28}, "principal_values_in_HSE06_MHz": [22.5, 13.5, 13.4], "axis_of_b_in_HSE06": "0.10 0.76 0.64"}, {"nucleus": "²⁹Si", "count": 8, "place_Å": "-1.09 3.28 3.28", "from_the_nearest_atom_with_the_most_spin_Å": 3.04, "neighbours": "4 C at 1.88 to 1.89 Å", "spin_on_each_atom": {"HSE06": 0.008, "DD-PBE0": 0.008, "r²SCAN": 0.008, "PBEsol": 0.008}, "spin_in_its_sphere_in_HSE06": {"s": 0.001, "p": 0.003, "d": 0.002}, "isotropic_a_MHz": {"r²SCAN": -11.1}, "axial_b_MHz": {"HSE06": -1.3, "DD-PBE0": -1.29, "r²SCAN": -1.33, "PBEsol": -0.57}, "principal_values_in_HSE06_MHz": [-12.7, -8.94, -8.65], "axis_of_b_in_HSE06": "0.72 -0.45 -0.52"}, {"nucleus": "²⁹Si", "count": 4, "place_Å": "-1.10 -1.10 3.30", "from_the_nearest_atom_with_the_most_spin_Å": 3.03, "neighbours": "4 C at 1.87 to 1.88 Å", "spin_on_each_atom": {"HSE06": 0.004, "DD-PBE0": 0.004, "r²SCAN": 0.004, "PBEsol": 0.006}, "spin_in_its_sphere_in_HSE06": {"s": 0.001, "p": 0.001}, "isotropic_a_MHz": {"DD-PBE0": -10.2, "r²SCAN": -11.7}, "axial_b_MHz": {"HSE06": -0.54, "DD-PBE0": -0.53, "r²SCAN": -0.56, "PBEsol": -0.38}, "principal_values_in_HSE06_MHz": [-11.4, -9.54], "axis_of_b_in_HSE06": "0.03 0.03 1.00"}, {"nucleus": "¹³C", "count": 8, "place_Å": "0.00 -4.36 -4.36", "from_the_nearest_atom_with_the_most_spin_Å": 4.69, "neighbours": "4 Si at 1.88 to 1.89 Å", "spin_on_each_atom": {"HSE06": 0.006, "DD-PBE0": 0.006, "r²SCAN": 0.006, "PBEsol": 0.004}, "spin_in_its_sphere_in_HSE06": {"s": 0.001, "p": 0.003}, "isotropic_a_MHz": {"DD-PBE0": 3.13, "r²SCAN": 3.84, "PBEsol": 0.7}, "core's_part_of_a_in_HSE06_MHz": -0.63, "axial_b_MHz": {"HSE06": 0.67, "DD-PBE0": 0.69, "r²SCAN": 0.7, "PBEsol": 0.32}, "principal_values_in_HSE06_MHz": [4.53, 2.56, 2.49], "axis_of_b_in_HSE06": "-0.18 0.71 0.68"}, {"nucleus": "¹³C", "count": 4, "place_Å": "-2.13 2.13 0.01", "from_the_nearest_atom_with_the_most_spin_Å": 1.9, "neighbours": "4 Si at 1.89 to 1.93 Å", "spin_on_each_atom": {"HSE06": 0.0, "DD-PBE0": 0.001, "r²SCAN": -0.001, "PBEsol": 0.003}, "isotropic_a_MHz": {"DD-PBE0": -1.94, "r²SCAN": -2.71}, "core's_part_of_a_in_HSE06_MHz": -0.17, "axial_b_MHz": {"HSE06": 0.75, "DD-PBE0": 0.75, "r²SCAN": 0.81, "PBEsol": 0.36}, "principal_values_in_HSE06_MHz": [-3.23, -2.84, -0.79], "axis_of_b_in_HSE06": "-0.25 0.25 0.94"}], "agreement_between_methods": {"about": "Each is against HSE06. The overlap is 1 − Σ|s − s′|/Σ(|s| + |s′|) over all atoms, and is 1 where their spins are the same. The counts and the mean are over the shells above that have a principal value of 5 MHz or more in HSE06, and the mean is of the changes' sizes, in the principal value whose axis lies nearest to that of HSE06's largest.", "DD-PBE0": {"overlap_of_the_atoms'_spins": 0.99, "shells_with_the_same_sign_of_a": "4 of 4", "same_strongest_shell": true, "mean_change_in_the_largest_principal_value_percent": 2}, "r²SCAN": {"overlap_of_the_atoms'_spins": 0.99, "shells_with_the_same_sign_of_a": "4 of 4", "same_strongest_shell": true, "mean_change_in_the_largest_principal_value_percent": 12}, "PBEsol": {"overlap_of_the_atoms'_spins": 0.52, "shells_with_the_same_sign_of_a": "4 of 4", "same_strongest_shell": true, "mean_change_in_the_largest_principal_value_percent": 56}}, "host_crystal": {"space_group": "F-43m", "primitive_cell_Å": ["2.1783 -2.1783 0.0000", "-2.1783 0.0000 -2.1783", "2.1783 2.1783 0.0000"], "supercell_matrix": [[-3, 0, 3], [-3, 0, -3], [-3, -6, -3]], "nearest_image_Å": 13.1}, "run_times": ["a rough start in PBEsol or PBEsol+U, an HSE06 relaxation, and the couplings in HSE06 and then in the three other methods, in VASP (215 atoms): 3,281 s on 16 vCPUs (Intel Xeon)."]}